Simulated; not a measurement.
{"formula": "Y6Sb2Te3S", "space_group": "C2/m", "property": "Mössbauer parameters", "of": {"nucleus": "121Sb"}, "method": {"name": "r²SCAN+rVV10", "program": "dft", "known_error": "In our tests its isomer shifts missed 16 measured ones by 0.5 mm/s on average, and its quadrupole couplings missed 83 measured ones of various elements, three of them Sb's, by 10% in the median."}, "notes": ["The parameters are for atoms at rest. Velocities are for the γ ray of 37.13 keV. The coupling is eQVzz, for the ground level's tabulated quadrupole moment Q of −543 mb (Stone, IAEA, INDC(NDS)-0833, 2021).", "The isomer shift is against InSb, from the density at the nucleus by a straight line that is fitted to the measured shifts of 16 sites. In our tests that line put InSb itself at +0.47 mm/s, and not at zero. How well it ranks similar crystals hasn't been tested.", "Spin–orbit coupling is left out, which can move the gradients at and beside Sb and Te. In our tests it moved some heavy elements' by next to nothing, and Bi's in Bi₂Se₃ by over half."], "values": {"sites": {"Sb": {"isomer_shift_mm_per_s": 1.68, "quadrupole_coupling_mm_per_s": -0.92, "Vzz_1e21_V_per_m2": 2.11, "asymmetry": 0.8, "Vzz_axis": "towards a neighbouring Y"}}}, "structure": {"cell": {"a": 18.797, "b": 4.261, "c": 8.612, "beta": 103.99}, "sites": [["Y", "4i", 0.149, 0, 0.5786], ["Y", "4i", 0.167, 0, 0.0764], ["Y", "4i", 0.4998, 0, 0.2859], ["Sb", "4i", 0.334, 0, 0.1693], ["Te", "2a", 0, 0, 0], ["Te", "4i", 0.3292, 0, 0.6633], ["S", "2c", 0, 0, 0.5]], "relaxed_in": "r²SCAN+rVV10", "starting_structure": "a calculated one from the Alexandria database"}, "ground_state": {"method": "r²SCAN+rVV10", "program": "dft", "energy_above_hull_meV_per_atom": 34, "magnetic_order": "none"}, "notes_on_the_results": {"notes": ["By Löwdin's projections, Sb's valence shell holds 1.49 s and 4.00 p electrons, of which the p orbital along the axis of Vzz holds 1.33 electrons, and the two across it 1.33 each on average. These counts move charge from anions to cations, so they compare only between sites with like neighbours, and to about 0.03 electron. In our tests an imbalance of under 0.2 electron followed the gradient poorly. In a few test crystals an s electron was worth about −19 mm/s of shift, and a p electron +1."]}, "run_times": {"this_property": ["r²SCAN+rVV10 single point with electric field gradients, 2 runs (12 atoms): 16 s (288 k-points) and 30 s (600 k-points) on 16 vCPUs (AMD EPYC).", "r²SCAN+rVV10 single point (12 atoms, 288 k-points): 24 s on 16 vCPUs (AMD EPYC).", "Together these used 19 vCPU-minutes."]}}